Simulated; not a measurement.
{"formula": "Ba2MnZn2As2O2", "space_group": "I4/mmm", "property": "Bader charges", "method": {"name": "r²SCAN, with Bader's analysis of the density", "program": "our DFT code", "known_error": "In our tests on over 100 crystals, our DFT code's and VASP's mean charges of an element differed by 0.01 e in the median, and by about 0.3 e at most, in perchlorates, where our DFT code's match a calculation with all the electrons."}, "notes": ["A Bader charge is not an oxidation state: in a salt it's usually smaller, and in an alloy it also counts how the atoms share the space.", "Our own script averages the atoms' charges, and gives any maximum of the density on a bond between two like atoms of a non-metal or metalloid to those atoms.", "Electrons between the atoms, as in an electride, count as an atom's unless the density has a maximum there.", "The remaining notes are on the crystal's structure and ground state.", "r²SCAN can give a metal moments that are too large, or that the real one lacks, and can choose the wrong order."], "caution": "The crystal's structure or ground state is in some doubt; see the notes after the results.", "values": {"mean_charges_e": {"Ba": 1.44, "Mn": 1.38, "Zn": 0.49, "As": -1.2, "O": -1.41}, "mean_basin_volumes_Å3": {"Ba": 23.8, "Mn": 11.9, "Zn": 14.7, "As": 28.5, "O": 13.9}}, "structure": {"cell": {"a": 4.224, "c": 19.505}, "sites": [["Ba", "4e", 0, 0, 0.4089], ["Mn", "2a", 0, 0, 0], ["Zn", "4d", 0, 0.5, 0.25], ["As", "4e", 0, 0, 0.175], ["O", "4c", 0, 0.5, 0]], "relaxed_in": "r²SCAN", "starting_structure": "a calculated one from the Materials Project"}, "ground_state": {"method": "r²SCAN", "program": "our DFT code", "energy_above_hull_meV_per_atom": 3, "magnetic_order": "antiferromagnetic", "kind_of_order_is_decided_in_this_method": false}, "notes_on_the_results": {"notes": ["The remaining notes are on the crystal's structure and ground state.", "The magnetic order is undecided, since the lowest states are too close to rank with confidence."]}, "run_times": {"this_property": ["Our DFT code, r²SCAN single point with Bader charges (18 atoms, 288 k-points, spin-polarised): 18 s on 16 vCPUs (AMD EPYC)."]}}